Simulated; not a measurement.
{"formula": "SrMgBiF", "space_group": "P4/nmm", "property": "effective masses", "method": {"name": "r²SCAN+rVV10 without spin–orbit coupling or phonons, as the bare bands' conductivity masses, averaged over each edge's carriers at 300 K", "program": "The DFT code and BoltzTraP2 26.3.1"}, "notes": ["A carrier's mass is the harmonic mean over directions.", "The distance to the next band is the least at one k-point, among the states within 0.1 eV of the edge.", "Spin–orbit coupling on its heavy atoms can change the masses markedly.", "Coordinates of k are in the reciprocal axes of the conventional cell.", "The remaining notes are on the crystal's structure and ground state.", "Without spin–orbit coupling, the gap in r²SCAN+rVV10 of a compound of Pb, Bi or Po can be far wider than the real one, as it is in PbTe and Bi₂Te₃.", "With spin–orbit coupling a gap in r²SCAN+rVV10 is usually too narrow, so it needn't be nearer the real one than the gap without."], "caution": "Some of these results are doubtful; see the notes after them.", "values": {"electron_mass_mₑ": 0.28, "electron_masses_by_direction_mₑ": {"in the ab plane": 0.2, "along c": 1.0}, "electron_density_of_states_mass_mₑ": 0.34, "effective_density_of_conduction_states_at_300_K_per_cm3": 5.1e+18, "conduction_bottom_at": "Γ", "distance_to_the_next_conduction_band_eV": 0.54, "hole_mass_mₑ": 0.47, "hole_masses_by_direction_mₑ": {"in the ab plane": 0.32, "along c": 31}, "hole_density_of_states_mass_mₑ": 4.8, "effective_density_of_valence_states_at_300_K_per_cm3": 2.6e+20, "valence_top_at": "near k = (0.24, 0, 0.46)", "distance_to_the_next_valence_band_eV": 0.0}, "structure": {"origin_choice": 2, "cell": {"a": 4.508, "c": 9.441}, "sites": [["Sr", "2c", 0.25, 0.25, 0.3763], ["Mg", "2a", 0.75, 0.25, 0], ["Bi", "2c", 0.25, 0.25, 0.8041], ["F", "2b", 0.75, 0.25, 0.5]], "relaxed_in": "r²SCAN+rVV10", "starting_structure": "a calculated one from the Alexandria database"}, "ground_state": {"method": "r²SCAN+rVV10", "program": "dft", "energy_above_hull_meV_per_atom": 14, "magnetic_order": "none"}, "notes_on_the_results": {"on_the_method": {"known_error": "Spin–orbit coupling takes much of this crystal's gap, so these masses can be far off, which our tests don't cover."}}, "run_times": {"this_property": ["r²SCAN+rVV10 single point with band energies, 2 runs (8 atoms, 75 k-points): 8 s (bands at 1 k-point) and 13 s (bands at 40 k-points) on 4 vCPUs (AMD EPYC).", "r²SCAN+rVV10 single point with band energies, 5 runs (8 atoms, 75 k-points): from 7 s (bands at 151 k-points) to 14 s (bands at 320 k-points) on 16 vCPUs (AMD EPYC), summing to 48 s.", "BoltzTraP2, band interpolation and Boltzmann transport (8 atoms, 4 bands, 660 irreducible k-points): 18 s on 4 vCPUs (AMD EPYC).", "Together these used 15 vCPU-minutes."]}}